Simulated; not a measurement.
{"formula": "PdAu2Bi2Sb2", "space_group": "C2/m", "property": "Bader charges", "method": {"name": "r²SCAN+rVV10, with Bader's analysis of the density", "program": "our DFT code", "known_error": "In our tests on over 100 crystals, our DFT code's and VASP's mean charges of an element differed by 0.01 e in the median, and by about 0.3 e at most, in perchlorates, where our DFT code's match a calculation with all the electrons."}, "notes": ["A Bader charge is not an oxidation state: in a salt it's usually smaller, and in an alloy it also counts how the atoms share the space.", "Our own script averages the atoms' charges, and gives any maximum of the density on a bond between two like atoms of a non-metal or metalloid to those atoms.", "Electrons between the atoms, as in an electride, count as an atom's unless the density has a maximum there.", "The values leave out spin–orbit coupling."], "caution": "The crystal's structure or ground state is in some doubt; see the notes after the results.", "values": {"mean_charges_e": {"Pd": -0.46, "Au": -0.54, "Bi": 0.46, "Sb": 0.31}, "mean_basin_volumes_Å3": {"Pd": 19.2, "Au": 23.9, "Bi": 26.6, "Sb": 25.5}}, "structure": {"cell": {"a": 12.953, "b": 4.169, "c": 7.323, "beta": 119.96}, "sites": [["Pd", "2a", 0, 0, 0], ["Au", "4i", 0.1648, 0, 0.8308], ["Bi", "4i", 0.4847, 0, 0.7259], ["Sb", "4i", 0.2401, 0, 0.2807]], "relaxed_in": "r²SCAN+rVV10", "starting_structure": "a calculated one from the Alexandria database"}, "ground_state": {"method": "r²SCAN+rVV10", "program": "our DFT code", "energy_above_hull_meV_per_atom": 91, "magnetic_order": "none"}, "notes_on_the_results": {"notes": ["The remaining notes are on the crystal's structure and ground state.", "Started from a learned potential's guess instead, DFT relaxes the crystal into another form, with space group C2/m and 24.58 Å³ per atom, which is 14 meV per atom lower, and which the energy above the hull doesn't count."]}, "run_times": {"this_property": ["Our DFT code, r²SCAN+rVV10 single point with Bader charges (7 atoms, 576 k-points): 13 s on 16 vCPUs (AMD EPYC)."]}}